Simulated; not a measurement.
{"formula": "NiPt6Zn", "space_group": "P4/mmm", "property": "orbital make-up of the electronic states", "method": {"name": "r²SCAN, with Löwdin's projections of the states", "program": "our DFT code", "known_error": "In our tests on 61 crystals, our DFT code and VASP agreed within 0.05 eV on a centre and 1 point on a share nine times in ten, but another choice of orbitals often changes a share by 10 to 60% of itself, and typically moves a centre by 0.1 eV, or by 0.3 for an early metal's d and 0.7 for a metal's p."}, "notes": ["Our DFT code projects the states on free atoms' orbitals, made orthogonal by Löwdin's method, and our own script averages over energy, so counts and shares are approximate.", "A shell's centre is the mean energy of the middle 80% of its filled states, over all its element's atoms, and its marks are the means around their 10% and 90% points. Its count includes its share of the bonds, so a formally empty shell has one too.", "In our tests against measurement (in arXiv:1505.05245 and arXiv:2007.11150), r²SCAN put the d states of Zn and Cd 1.6 to 3.2 eV too high.", "Energies are from the Fermi level, and states are counted down to −12 eV, or −17 for Zn 3d. A shell may have gaps between its marks, so its centre is a mean and needn't be a level. Weight in a distant band can pull a mark far out, and the centre too.", "Densities of states are of both spins, and are converged to about 5%, except beside narrow peaks and in dips. Those at the Fermi level are averaged over about 0.1 eV, so beside a steep edge they take in its tail.", "The rest of the states lies in shells that aren't named, such as most elements' outer s, or in no orbital, as between the atoms. Most metals' empty p shells aren't projected on, so their neighbours' counts and shares take in part of that weight.", "These states are calculated without spin–orbit coupling, which would split Pt 5d.", "The remaining notes are on the crystal's structure and ground state.", "r²SCAN can give a metal moments that are too large, or that the real one lacks, and can choose the wrong order."], "values": {"filled_shells": {"Ni 3d": {"electrons_per_atom": 8.7, "centre_eV": -2.03, "lower_mark_eV": -4.2, "upper_mark_eV": -0.5}, "Pt 5d": {"electrons_per_atom": 9.0, "centre_eV": -3.52, "lower_mark_eV": -6.2, "upper_mark_eV": -1.0}, "Zn 3d": {"electrons_per_atom": 10.0, "centre_eV": -7.29, "lower_mark_eV": -7.6, "upper_mark_eV": -5.9}}, "states_at_the_fermi_level_per_eV_per_atom": 1.1, "mean_states_per_eV_per_atom_in_ranges_from_the_fermi_level": {"−1.5 to 0 eV": 1.15, "−0.3 to 0 eV": 0.85, "0 to 0.3 eV": 1.08, "0 to 1.5 eV": 0.5}, "shares_at_the_fermi_level_percent": {"Pt 5d": 66, "Ni 3d": 25, "the rest": 9}, "states_at_the_fermi_level_per_eV_per_atom_of_its_element": {"Ni 3d": 2.16, "Pt 5d": 0.97, "Zn 3d": 0.01}}, "structure": {"cell": {"a": 3.88, "c": 7.726}, "sites": [["Ni", "1a", 0, 0, 0], ["Pt", "1c", 0.5, 0.5, 0], ["Pt", "1d", 0.5, 0.5, 0.5], ["Pt", "4i", 0, 0.5, 0.2465], ["Zn", "1b", 0, 0, 0.5]], "relaxed_in": "r²SCAN", "starting_structure": "a calculated one from the Alexandria database"}, "ground_state": {"method": "r²SCAN", "program": "our DFT code", "energy_above_hull_meV_per_atom": 12, "magnetic_order": "antiferromagnetic"}, "notes_on_the_results": {"notes": ["Within 1.5 eV of the Fermi level the density of states, per eV and atom and averaged over about 0.1 eV, is highest (1.68) at the lower end of that range. Within 1.5 eV of the Fermi level it is lowest (0.13) at the upper end of that range."]}, "run_times": {"this_property": ["Our DFT code, r²SCAN single point with density of states (16 atoms, 7×7×7 k-mesh, 13×13×13 k-mesh for the density of states, spin-polarised): 2.9 min on 16 vCPUs (Intel Xeon)."]}}